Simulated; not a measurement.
{"formula": "ZnC4N4H2S6", "space_group": "Pbcn", "property": "band gap", "method": {"name": "HSE06, without phonons or spin–orbit coupling, but for the values that name the coupling", "program": "dft", "known_error": "In our tests on 150 semiconductors to which it gave 1 to 4 eV, HSE06 missed the measured gap by 0.3 eV on average, and was up to about 1 eV too narrow in ionic ones."}, "structure": {"cell": {"a": 12.688, "b": 11.572, "c": 7.499}, "sites": [["Zn", "4c", 0, 0.1522, 0.25], ["C", "8d", 0.0938, 0.3045, 0.5716], ["C", "8d", 0.2428, 0.1187, 0.2006], ["N", "8d", 0.168, 0.2293, 0.6189], ["N", "8d", 0.2413, 0.2316, 0.1919], ["H", "8d", 0.1566, 0.1417, 0.6176], ["S", "8d", 0.0287, 0.2757, 0.0073], ["S", "8d", 0.145, 0.0326, 0.287], ["S", "8d", 0.1408, 0.4416, 0.6158]], "relaxed_in": "r²SCAN+rVV10", "starting_structure": "a measured one from the Crystallography Open Database"}, "values": {"band_gap_eV": 3.29, "gap_type": "direct", "valence_top_at": "Γ", "conduction_bottom_at": "Γ", "least_direct_gap_eV": 3.29, "band_gap_with_spin_orbit_eV": 3.29}, "ground_state": {"method": "r²SCAN+rVV10", "program": "dft", "energy_above_hull_meV_per_atom": 253, "band_gap_eV": 2.56, "magnetic_order": "none"}, "notes_on_the_results": {"notes": ["Spin–orbit coupling doesn't change the gap in r²SCAN on this structure, and so is taken not to change HSE06's."]}, "run_times": {"this_property": ["HSE06 single point with band energies (68 atoms, 4 k-points, bands at 6 k-points): 47 s on 32 vCPUs (Intel Xeon).", "r²SCAN single point, 2 runs (68 atoms): 11 s (12 k-points) and 17 s (54 k-points) on 16 vCPUs (AMD EPYC).", "r²SCAN single point with band energies, 2 runs (68 atoms, 12 k-points): 14 s (bands at 5 k-points) and 44 s (bands at 46 k-points) on 16 vCPUs (AMD EPYC).", "r²SCAN+SOC single point with band energies (68 atoms, 12 k-points, with a search for the band edges over many further k-points): 82 s on 16 vCPUs (Intel Xeon).", "Together these used 70 vCPU-minutes.", "Of these, the runs added for a study of the band edges with spin–orbit coupling (methods run: r²SCAN, r²SCAN+SOC) used 45 vCPU-minutes.", "A calculation may also rest on runs that weren't added for it."]}}